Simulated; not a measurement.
{"material": "AlN with La on 8.33% of the cation sites, with the dopants filling whole columns along c, stress-free", "series": ["AlN with 4 La on cation sites, in a cell of 48 formula units, stress-free: the dopants' arrangement changes", "AlN with 4 X on cation sites, in a cell of 48 formula units, with the dopants filling whole columns along c, stress-free: the element X changes", "AlN with n La on cation sites, in a cell of 48 formula units, with the dopants filling whole columns along c, stress-free: the number n changes"], "method": "Plane-wave PAW DFT in our DFT code, with static nuclei, in a neutral periodic cell of 48 formula units, Al44La4N48. Structures were searched with the learned potential PET-MAD, which also proposed the steps, and relaxed on r²SCAN+rVV10's forces at the k-point (¼, ¼, ¼). Values in r²SCAN, PBEsol and LDA are each relaxed again in that functional, on its own lattice, and HSE06's are single points on the r²SCAN+rVV10 structures. Energies, gaps and charges are taken on four k-points that include Γ, after a search for lower electronic states, which also tries spin in the main method, and in the others if the gap is narrow. A gap is between the last filled and the first empty level there, a defect's included. The smooth cutoff is centred at 570 eV, or 510 eV in HSE06. The cell's size and c/a are free, and it keeps its hexagonal shape. Coordinations are Hoppe's effective ones, with their weighted bond lengths. The dopants' and vacancies' sites aren't searched again in the reversed state, so it can differ in energy. Uniform reversal is a climbing elastic band on which the columns of atoms along c are held in step. The atoms are otherwise free. A barrier is its top over the starting state. That top wasn't tested for a second unstable direction, so a lower way may lie beside it. The polarisation is half the charge that a reversal moves along c, by Berry phases. Those phases, and the images' and the reversed state's energies, are at (¼, ¼, ¼). The steepest slope is the field along c at which the band's own path would run downhill throughout. Nothing is relaxed in a field, so it only estimates the intrinsic coercive field. Real films switch by nuclei and moving walls, at lower fields. The free path holds no atoms, and its barrier depends on the cell's size. It was searched with PET-MAD, on which its way between the saddles rests. The other methods have only the saddle that is highest in the main one.", "known_errors": ["The checks against measurements give mean differences, for r²SCAN+rVV10 unless another method is named. Our marks were set beforehand. A value's is in brackets, and changes between compositions or stresses have to be within 50% of their size, with 80% going the right way.", "The polarisation, against the remanent one of AlScN, AlBN, AlYN, AlGdN, GaScN and ZnMgO films: 7% off on 15 values (mark 10%); the changes are 37% off; 6 of 6 go the right way. This met our marks.", "The steepest slope of a uniform reversal's energy against its polarisation, in stress-free cells, against alloy films' coercive fields: 4.0 times as large on 9 values (mark 50%). This missed our marks. In clamped AlScN it's 6 times. Films switch by nuclei and moving walls.", "That slope's relative changes, against those of coercive fields: the changes are 39% off; 12 of 14 go the right way. This met our marks.", "Barriers have no measured values. Other dopants weren't checked, nor the effects of vacancies.", "VASP's r²SCAN+rVV10 differs by 1% on 6 barriers (of 228 meV per formula unit on average).", "In undoped crystals, on 24 barriers (of 409 meV per formula unit on average), the differences from the RPA are 3% for r²SCAN+rVV10, 4% for r²SCAN, 8% for PBEsol, 4% for LDA and 2% for HSE06.", "The free path is searched twice, the second time harder, and the lower sound one is kept. ", "Our DFT code warns that the Berry phases' mesh is coarse, but 2×2×4 k-points changed 7 polarisations by 0.2% at most.", "Another quasi-random arrangement of the dopants changed 12 uniform barriers by 4% on average, and 19 meV per formula unit at most."], "starting_state": {"r²SCAN+rVV10": {"a_A": 3.168, "c_A": 5.101, "c_over_a": 1.61, "mean_u": 0.3802, "least_and_most_buckling_of_a_column_A": [0.12, 0.77], "volume_per_cation_site_A3": 22.17, "by_element": {"Al": {"coordination": 4.0, "bond_A": 1.901, "bader_charge_e": 2.49}, "La": {"coordination": 4.6, "bond_A": 2.375, "bader_charge_e": 1.84}, "N": {"coordination": 3.7, "bond_A": 1.903, "bader_charge_e": -2.44}}}, "gap_eV": {"r²SCAN+rVV10": 3.76, "HSE06": 4.58}}, "uniform_reversal": {"by the layered hexagonal structure": {"motion": "Each buckled layer flattens, and buckles the other way.", "barrier_meV_per_formula_unit": {"r²SCAN+rVV10": 306.7, "r²SCAN": 313.4, "PBEsol": 260.1, "LDA": 263.1, "HSE06": 299.8}, "polarisation_uC_per_cm2": {"r²SCAN+rVV10": 130.1, "r²SCAN": 129.6, "PBEsol": 128.9, "LDA": 131.0}, "reversed_state's_energy_meV_per_formula_unit": {"r²SCAN+rVV10": 0.0, "r²SCAN": 0.0, "PBEsol": 0.0, "LDA": 0.0}, "no_field": "In r²SCAN+rVV10, r²SCAN, PBEsol and LDA the band takes another way, or is too irregular for one.", "r²SCAN+rVV10": {"anions'_mean_travel_against_the_cations_A": 1.222, "effective_charge_of_an_anion_over_that_travel_e": -2.94, "images": {"charge_switched_uC_per_cm2": [0.0, 3.7, 8.1, 15.1, 27.8, 46.0, 70.0, 96.4, 130.6, 163.8, 190.5, 214.4, 232.6, 245.1, 252.1, 256.5, 260.1], "energy_meV_per_formula_unit": [0.0, 22.9, 81.4, 123.7, 177.7, 242.0, 291.9, 307.1, 299.5, 307.1, 291.3, 240.9, 176.6, 122.9, 80.9, 22.8, 0.0], "largest_force_left_eV_per_A": 0.05}}, "top": {"r²SCAN+rVV10": {"a_A": 3.388, "c_A": 4.275, "c_over_a": 1.262, "mean_u": 0.4718, "least_and_most_buckling_of_a_column_A": [0.02, 0.15], "volume_per_cation_site_A3": 21.25, "by_element": {"Al": {"coordination": 4.3, "bond_A": 1.941, "bader_charge_e": 2.51}, "La": {"coordination": 4.7, "bond_A": 2.351, "bader_charge_e": 1.81}, "N": {"coordination": 4.1, "bond_A": 1.946, "bader_charge_e": -2.46}}}, "gap_eV": {"r²SCAN+rVV10": 2.55, "HSE06": 3.25}}}}, "lowest_free_path_found": {"search": "PET-MAD relaxed 10 paths, towards 1 reversed state. The one that was kept, by its r²SCAN+rVV10 top, began as the route by the layered hexagonal structure, taken by single columns. It has 21 high summits in PET-MAD, of which r²SCAN+rVV10 refined 2.", "barrier_meV_per_formula_unit": {"r²SCAN+rVV10": 77.0, "r²SCAN": 73.4, "PBEsol": 75.2, "LDA": 78.5, "HSE06": 73.7}, "r²SCAN+rVV10": {"barrier_eV_per_cell": 3.7, "barrier_over_the_lowest_uniform_one": 0.25, "columns_at_the_top": {"under a fifth of the way": 15, "on their way": 2, "over four fifths of the way": 7}}, "top": {"r²SCAN+rVV10": {"a_A": 3.172, "c_A": 5.182, "c_over_a": 1.633, "mean_u": 0.4583, "least_and_most_buckling_of_a_column_A": [-0.75, 0.79], "volume_per_cation_site_A3": 22.58, "by_element": {"Al": {"coordination": 3.9, "bond_A": 1.896, "bader_charge_e": 2.49}, "La": {"coordination": 4.4, "bond_A": 2.373, "bader_charge_e": 1.83}, "N": {"coordination": 3.7, "bond_A": 1.898, "bader_charge_e": -2.44}}}, "gap_eV": {"r²SCAN+rVV10": 3.3, "HSE06": 4.08}}}, "changes": {"from": "AlN with La on 8.33% of the cation sites, stress-free", "the barrier to uniform reversal by the layered hexagonal structure, in meV per formula unit": {"r²SCAN+rVV10": 32.1, "r²SCAN": 30.8, "PBEsol": 32.5, "LDA": 33.1, "HSE06": 31.1, "methods_agree_on_the_sign": "yes"}, "the barrier on the lowest free path found, in meV per formula unit": {"r²SCAN+rVV10": 21.1, "r²SCAN": 22.3, "PBEsol": 17.1, "LDA": 17.7, "HSE06": 21.5, "methods_agree_on_the_sign": "yes"}, "the polarisation that reverses by the layered hexagonal structure, in μC/cm²": {"r²SCAN+rVV10": 2.8, "r²SCAN": 2.6, "PBEsol": 2.8, "LDA": 2.8, "methods_agree_on_the_sign": "yes"}}, "r²SCAN+rVV10_structure_at_the_top_by_the_layered_hexagonal_structure": {"cell_A": [[10.164, 0.0, 0.0], [0.0, 11.737, 0.0], [0.0, 0.0, 8.55]], "fractional_positions": {"Al": "0.9888 0.0171 0.9768; 0.1687 0.2615 0.9775; 0.0064 0.1773 0.2269; 0.1685 0.4198 0.2273; 0.9888 0.0171 0.4768; 0.1687 0.2615 0.4775; 0.0064 0.1773 0.7269; 0.1685 0.4198 0.7273; 0.9937 0.4893 0.9769; 0.1671 0.7237 0.9767; 0.0111 0.6495 0.2268; 0.0809 0.8702 0.2273; 0.9937 0.4893 0.4769; 0.1671 0.7237 0.4767; 0.0111 0.6495 0.7268; 0.0809 0.8702 0.7273; 0.4996 0.2532 0.9778; 0.3394 0.1808 0.2291; 0.5004 0.4135 0.2279; 0.4996 0.2532 0.4778; 0.3394 0.1808 0.7291; 0.5004 0.4135 0.7279; 0.3361 0.4966 0.9770; 0.4927 0.7463 0.9789; 0.3381 0.6617 0.2270; 0.5072 0.9204 0.2289; 0.3361 0.4966 0.4770; 0.4927 0.7463 0.4789; 0.3381 0.6617 0.7270; 0.5072 0.9204 0.7289; 0.6618 0.0049 0.9769; 0.8316 0.2468 0.9773; 0.6640 0.1701 0.2270; 0.8314 0.4051 0.2275; 0.6618 0.0049 0.4769; 0.8316 0.2468 0.4773; 0.6640 0.1701 0.7270; 0.8314 0.4051 0.7275; 0.6606 0.4859 0.9791; 0.9190 0.7964 0.9772; 0.8329 0.9429 0.2267; 0.6606 0.4859 0.4791; 0.9190 0.7964 0.4772; 0.8329 0.9429 0.7267", "La": "0.3031 0.9877 0.9729; 0.3031 0.9877 0.4729; 0.6969 0.6790 0.2231; 0.6969 0.6790 0.7231", "N": "0.0019 0.0161 0.2120; 0.1670 0.2583 0.2130; 0.0052 0.1750 0.4627; 0.1648 0.4234 0.4630; 0.0019 0.0161 0.7120; 0.1670 0.2583 0.7130; 0.0052 0.1750 0.9627; 0.1648 0.4234 0.9630; 0.9948 0.4916 0.2127; 0.1707 0.7299 0.2120; 0.9981 0.6505 0.4619; 0.0897 0.8745 0.4609; 0.9948 0.4916 0.7127; 0.1707 0.7299 0.7120; 0.9981 0.6505 0.9619; 0.0897 0.8745 0.9609; 0.3659 0.0227 0.2201; 0.5043 0.2533 0.2131; 0.3305 0.1911 0.4624; 0.4958 0.4134 0.4631; 0.3659 0.0227 0.7201; 0.5043 0.2533 0.7131; 0.3305 0.1911 0.9624; 0.4958 0.4134 0.9631; 0.3353 0.4976 0.2131; 0.4796 0.7609 0.2111; 0.3321 0.6606 0.4625; 0.5203 0.9058 0.4611; 0.3353 0.4976 0.7131; 0.4796 0.7609 0.7111; 0.3321 0.6606 0.9625; 0.5203 0.9058 0.9611; 0.6679 0.0060 0.2124; 0.8352 0.2432 0.2129; 0.6647 0.1690 0.4631; 0.8330 0.4083 0.4630; 0.6679 0.0060 0.7124; 0.8352 0.2432 0.7129; 0.6647 0.1690 0.9631; 0.8330 0.4083 0.9630; 0.6695 0.4756 0.2125; 0.9103 0.7921 0.2108; 0.6341 0.6440 0.4704; 0.8293 0.9367 0.4620; 0.6695 0.4756 0.7125; 0.9103 0.7921 0.7108; 0.6341 0.6440 0.9704; 0.8293 0.9367 0.9619"}}, "run_times": ["one route's r²SCAN+rVV10 relaxations and elastic bands in our DFT code, with starts and steps from PET-MAD (96 atoms): 1,089 s on 8 vCPUs (Intel Xeon).", "a search for paths with PET-MAD, and its r²SCAN+rVV10 saddles in our DFT code, 2 runs (96 atoms): 4,838 to 5,592 s each on 16 vCPUs (AMD EPYC, Intel Xeon).", "r²SCAN+rVV10 single points in our DFT code, with a search for lower electronic states and Bader charges (96 atoms): 1,093 s on 8 vCPUs (Intel Xeon).", "the phases, bands and saddle relaxed again in r²SCAN, in our DFT code, with steps from PET-MAD (96 atoms): 432 s on 8 vCPUs (Intel Xeon).", "r²SCAN single points in our DFT code, with a search for lower electronic states (96 atoms): 107 s on 8 vCPUs (Intel Xeon).", "the phases, bands and saddle relaxed again in PBEsol, in our DFT code, with steps from PET-MAD (96 atoms): 455 s on 8 vCPUs (Intel Xeon).", "PBEsol single points in our DFT code, with a search for lower electronic states (96 atoms): 142 s on 8 vCPUs (Intel Xeon).", "the phases, bands and saddle relaxed again in LDA, in our DFT code, with steps from PET-MAD (96 atoms): 534 s on 8 vCPUs (Intel Xeon).", "LDA single points in our DFT code, with a search for lower electronic states (96 atoms): 125 s on 8 vCPUs (Intel Xeon).", "HSE06 single points in our DFT code, with a search for lower electronic states (96 atoms): 32 s on one H100.", "r²SCAN+rVV10 single points in our DFT code, with a search for lower electronic states and Berry phases (96 atoms): 492 s on 8 vCPUs (Intel Xeon).", "r²SCAN single points in our DFT code, with a search for lower electronic states and Berry phases (96 atoms): 220 s on 8 vCPUs (Intel Xeon).", "PBEsol single points in our DFT code, with a search for lower electronic states and Berry phases (96 atoms): 147 s on 8 vCPUs (Intel Xeon).", "LDA single points in our DFT code, with a search for lower electronic states and Berry phases (96 atoms): 197 s on 8 vCPUs (Intel Xeon)."]}